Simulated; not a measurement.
{"formula": "C8H20Cl2CoN4O4", "space_group": "P-1", "property": "electric field gradients and quadrupole couplings", "method": {"name": "r²SCAN+rVV10", "program": "dft", "known_error": "In our tests on 74 crystals, none a known magnet or with a U, 83 quadrupole couplings lay typically 10% from the measured ones, but small ones can be far off, and in four salts with nearly degenerate d orbitals Fe's Mössbauer splittings were mostly 1.6 to 3 times too large."}, "notes": ["The gradients are for atoms at rest. Vzz is the tensor's principal value of largest size. A coupling is the size of eQVzz/h, for the isotope's tabulated quadrupole moment Q (Stone, IAEA, INDC(NDS)-0833, 2021). A site's number counts its element's sites in the structure's order.", "The gradients are those of the magnetic state, whose order, uneven filling of the orbitals or slight distortion can give a site a gradient or an asymmetry that the structure's symmetry forbids. Where it makes a site's atoms differ, the largest is given. An NQR line leaves out the hyperfine field of that order, which would split it.", "Our tests had no ²H, and no ¹⁴N in a molecule. Where water or a CH₃, NH₃ or NH₄ group turns, a measured coupling is an average, and can be far smaller.", "The remaining notes are on the crystal's structure and ground state.", "Without a U, the gap in r²SCAN+rVV10 of a compound with moments on an open d shell can be several times too narrow.", "r²SCAN+rVV10 can choose the wrong magnetic order, or give one to a crystal that really has none."], "caution": "Some of these results are doubtful; see the notes after them.", "structure": {"cell": {"a": 7.487, "b": 7.462, "c": 8.617, "alpha": 100.62, "beta": 116.51, "gamma": 109.36}, "sites": [["N", "2i", 0.1352, 0.2311, 0.9159], ["N", "2i", 0.3339, 0.0398, 0.1834], ["H", "2i", 0.0964, 0.4093, 0.0661], ["H", "2i", 0.2205, 0.0749, 0.7754], ["H", "2i", 0.1772, 0.7527, 0.5651], ["H", "2i", 0.2102, 0.3149, 0.5957], ["H", "2i", 0.2195, 0.7227, 0.3779], ["H", "2i", 0.2913, 0.5168, 0.7981], ["H", "2i", 0.3178, 0.9745, 0.5385], ["H", "2i", 0.2631, 0.8068, -0.0033], ["H", "2i", 0.444, 0.2917, 0.3964], ["H", "2i", 0.4793, 0.4175, 0.8006], ["Co", "1a", 0, 0, 0], ["C", "2i", 0.2163, 0.2196, 0.8139], ["C", "2i", 0.3032, 0.3785, 0.7499], ["C", "2i", 0.2953, 0.8188, 0.5242], ["C", "2i", 0.4868, 0.1757, 0.3507], ["O", "2i", 0.1269, 0.4149, 0.9666], ["O", "2i", 0.3916, 0.8929, 0.1278], ["Cl", "2i", 0.0468, 0.2771, 0.2442]], "relaxed_in": "r²SCAN+rVV10", "starting_structure": "a measured one from the Crystallography Open Database"}, "values": {"sites": {"N1": {"Vzz_1e21_V_per_m2": 9.04, "asymmetry": 0.95, "isotope": "14N", "quadrupole_coupling_size_MHz": 4.47, "highest_NQR_line_MHz": 4.41}, "N2": {"Vzz_1e21_V_per_m2": -9.01, "asymmetry": 0.97, "isotope": "14N", "quadrupole_coupling_size_MHz": 4.45, "highest_NQR_line_MHz": 4.42}, "H1": {"Vzz_1e21_V_per_m2": 3.28, "asymmetry": 0.2, "isotope": "2H", "quadrupole_coupling_size_MHz": 0.227, "highest_NQR_line_MHz": 0.181}, "H2": {"Vzz_1e21_V_per_m2": 2.75, "asymmetry": 0.07, "isotope": "2H", "quadrupole_coupling_size_MHz": 0.19, "highest_NQR_line_MHz": 0.146}, "H3": {"Vzz_1e21_V_per_m2": 2.7, "asymmetry": 0.03, "isotope": "2H", "quadrupole_coupling_size_MHz": 0.186, "highest_NQR_line_MHz": 0.141}, "H4": {"Vzz_1e21_V_per_m2": 2.69, "asymmetry": 0.03, "isotope": "2H", "quadrupole_coupling_size_MHz": 0.186, "highest_NQR_line_MHz": 0.141}, "H5": {"Vzz_1e21_V_per_m2": 2.78, "asymmetry": 0.04, "isotope": "2H", "quadrupole_coupling_size_MHz": 0.192, "highest_NQR_line_MHz": 0.146}, "H6": {"Vzz_1e21_V_per_m2": 2.84, "asymmetry": 0.03, "isotope": "2H", "quadrupole_coupling_size_MHz": 0.196, "highest_NQR_line_MHz": 0.149}, "H7": {"Vzz_1e21_V_per_m2": 2.8, "asymmetry": 0.02, "isotope": "2H", "quadrupole_coupling_size_MHz": 0.194, "highest_NQR_line_MHz": 0.146}, "H8": {"Vzz_1e21_V_per_m2": 3.34, "asymmetry": 0.2, "isotope": "2H", "quadrupole_coupling_size_MHz": 0.231, "highest_NQR_line_MHz": 0.185}, "H9": {"Vzz_1e21_V_per_m2": 2.78, "asymmetry": 0.06, "isotope": "2H", "quadrupole_coupling_size_MHz": 0.192, "highest_NQR_line_MHz": 0.147}, "H10": {"Vzz_1e21_V_per_m2": 2.71, "asymmetry": 0.03, "isotope": "2H", "quadrupole_coupling_size_MHz": 0.187, "highest_NQR_line_MHz": 0.142}, "Co": {"Vzz_1e21_V_per_m2": 11.4, "asymmetry": 0.08, "isotope": "59Co", "quadrupole_coupling_size_MHz": 116, "highest_NQR_line_MHz": 24.8}, "C1": {"Vzz_1e21_V_per_m2": 3.51, "asymmetry": 0.49}, "C2": {"Vzz_1e21_V_per_m2": 1.02, "asymmetry": 0.41}, "C3": {"Vzz_1e21_V_per_m2": 0.98, "asymmetry": 0.66}, "C4": {"Vzz_1e21_V_per_m2": 3.14, "asymmetry": 0.48}, "O1": {"Vzz_1e21_V_per_m2": 20.5, "asymmetry": 0.76, "isotope": "17O", "quadrupole_coupling_size_MHz": 12.7, "highest_NQR_line_MHz": 3.49}, "O2": {"Vzz_1e21_V_per_m2": 20.4, "asymmetry": 0.73, "isotope": "17O", "quadrupole_coupling_size_MHz": 12.6, "highest_NQR_line_MHz": 3.49}, "Cl": {"Vzz_1e21_V_per_m2": 4.92, "asymmetry": 0.36, "Vzz_axis": "at 65° to the line to its nearest atom, an H", "isotope": "35Cl", "quadrupole_coupling_size_MHz": 9.72, "highest_NQR_line_MHz": 4.97}}}, "ground_state": {"method": "r²SCAN+rVV10", "program": "dft", "energy_above_hull_meV_per_atom": 333, "magnetic_order": "ferromagnetic", "kind_of_order_is_decided_in_this_method": false}, "notes_on_the_results": {"notes": ["By Löwdin's projections, Cl's p orbital along the axis of Vzz holds 1.84 electrons, and the two across it 1.89 each on average. These counts move charge from anions to cations, so they compare only between sites with like neighbours, and to about 0.03 electron. In our tests an imbalance of under 0.2 electron followed the gradient poorly.", "Where the asymmetry is near 1, Vzz's sign and axis say little.", "The remaining notes are on the crystal's structure and ground state.", "Its volume ends 6% smaller than in the measured structure from which it began. The calculation leaves out thermal and zero-point expansion.", "The magnetic order is undecided, since the lowest states are too close to rank with confidence. The spins lie 7.5 Å or more apart and hardly couple, so they would be paramagnetic at all but the lowest temperatures.", "With one of its ions in another spin state, the crystal lies lower than in the state to which the values belong."]}, "run_times": {"this_property": ["r²SCAN+rVV10 single point with electric field gradients (39 atoms, 144 k-points, spin-polarised): 74 s on 16 vCPUs (AMD EPYC).", "r²SCAN+rVV10 single point (39 atoms, 144 k-points, spin-polarised): 3.3 min on 16 vCPUs (Intel Xeon).", "Together these used 72 vCPU-minutes."]}}